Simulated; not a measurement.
{"formula": "C10H13ClN4O3", "space_group": "P-1", "property": "orbital make-up of the electronic states", "method": {"name": "r²SCAN+rVV10, with Löwdin's projections of the states", "program": "our DFT code", "known_error": "In our tests on 61 crystals, our DFT code and VASP agreed within 0.05 eV on a centre and 1 point on a share nine times in ten, but another choice of orbitals often changes a share by 10 to 60% of itself, and typically moves a centre by 0.1 eV, or by 0.3 for an early metal's d and 0.7 for a metal's p."}, "notes": ["Our DFT code projects the states on free atoms' orbitals, made orthogonal by Löwdin's method, and our own script averages over energy, so counts and shares are approximate.", "A shell's centre is the mean energy of the middle 80% of its filled states, over all its element's atoms, and its marks are the means around their 10% and 90% points. Its count includes its share of the bonds, so a formally empty shell has one too.", "Energies are from the valence-band top, and states are counted down to −12 eV. A shell may have gaps between its marks, so its centre is a mean and needn't be a level. Weight in a distant band can pull a mark far out, and the centre too.", "The shares of the highest filled and the lowest empty state are means over any states that are degenerate with them. Those within 0.3 eV can differ, since a flatter band nearby can outweigh that state.", "The rest of the states lies in shells that aren't named, such as most elements' outer s, or in no orbital, as between the atoms.", "The remaining notes are on the crystal's structure and ground state.", "In a crystal of molecules, the gap in r²SCAN+rVV10 was typically 35 to 45% narrower than by G₀W₀ in our tests."], "caution": "Some of these results are doubtful; see the notes after them.", "values": {"filled_shells": {"C 2p": {"electrons_per_atom": 2.5, "centre_eV": -5.73, "lower_mark_eV": -9.4, "upper_mark_eV": -2.8}, "H 1s": {"electrons_per_atom": 0.6, "centre_eV": -5.8, "lower_mark_eV": -10.1, "upper_mark_eV": -2.6}, "O 2p": {"electrons_per_atom": 4.7, "centre_eV": -3.12, "lower_mark_eV": -6.6, "upper_mark_eV": -0.9}, "N 2p": {"electrons_per_atom": 3.4, "centre_eV": -5.37, "lower_mark_eV": -10.4, "upper_mark_eV": -0.7}, "Cl 3p": {"electrons_per_atom": 5.2, "centre_eV": -2.81, "lower_mark_eV": -5.8, "upper_mark_eV": -1.7}}, "shares_within_0.3_eV_of_the_valence_band_top_percent": {"N 2p": 41, "C 2p": 40, "O 2p": 12, "H 1s": 5, "the rest": 2}, "shares_within_0.3_eV_of_the_conduction_band_bottom_percent": {"C 2p": 58, "N 2p": 18, "O 2p": 16, "H 1s": 3, "the rest": 5}, "shares_of_the_highest_filled_state_percent": {"N 2p": 43, "C 2p": 40, "O 2p": 10, "H 1s": 5, "the rest": 2}, "shares_of_the_lowest_empty_state_percent": {"C 2p": 59, "N 2p": 21, "O 2p": 11, "H 1s": 3, "the rest": 5}}, "structure": {"cell": {"a": 4.856, "b": 9.371, "c": 12.875, "alpha": 68.05, "beta": 85.39, "gamma": 86.14}, "sites": [["C", "2i", 0.0102, 0.4878, 0.3464], ["C", "2i", 0.0918, 0.0054, 0.6675], ["C", "2i", 0.1707, 0.3584, 0.4307], ["C", "2i", 0.1674, 0.5881, 0.1498], ["C", "2i", 0.2618, 0.1189, 0.7915], ["C", "2i", 0.3575, 0.6985, 0.9513], ["C", "2i", 0.3605, 0.6853, 0.2816], ["C", "2i", 0.3766, 0.2148, 0.0951], ["C", "2i", 0.4557, 0.2217, 0.8066], ["C", "2i", 0.4648, 0.2306, 0.912], ["H", "2i", 0.0274, 0.2844, 0.4942], ["H", "2i", 0.1035, 0.4459, 0.6089], ["H", "2i", 0.1241, 0.9548, 0.3286], ["H", "2i", 0.1361, 0.5569, 0.6923], ["H", "2i", 0.1106, 0.8866, 0.7269], ["H", "2i", 0.1485, 0.0066, 0.5837], ["H", "2i", 0.1722, 0.0848, 0.0141], ["H", "2i", 0.176, 0.7692, 0.9159], ["H", "2i", 0.2072, 0.292, 0.1056], ["H", "2i", 0.3206, 0.4004, 0.4696], ["H", "2i", 0.3533, 0.5893, 0.9403], ["H", "2i", 0.4117, 0.1696, 0.6319], ["H", "2i", 0.4025, 0.1194, 0.1745], ["O", "2i", -0.0003, 0.5144, 0.127], ["O", "2i", 0.0942, 0.0462, 0.8691], ["O", "2i", 0.3443, 0.6802, 0.3798], ["N", "2i", 0.1867, 0.5903, 0.2559], ["N", "2i", 0.274, 0.1038, 0.6912], ["N", "2i", 0.3224, 0.1582, 0.0075], ["N", "2i", 0.3552, 0.6754, 0.0707], ["Cl", "2i", 0.3705, 0.2397, 0.3667]], "relaxed_in": "r²SCAN+rVV10", "starting_structure": "a measured one from the Crystallography Open Database"}, "ground_state": {"method": "r²SCAN+rVV10", "program": "our DFT code", "energy_above_hull_meV_per_atom": 187, "magnetic_order": "none"}, "notes_on_the_results": {"notes": ["What a shell has below the lowest energy that is counted, as in the 2s bands of N, O and F, is left out, so its count can be short. That limit may run through a band here, so the marks and centres of H 1s and N 2p may depend on it.", "The remaining notes are on the crystal's structure and ground state.", "Its volume ends 7% smaller than in the measured structure from which it began. The calculation leaves out thermal and zero-point expansion."]}, "run_times": {"this_property": ["Our DFT code, r²SCAN+rVV10 single point with density of states (62 atoms, 45 k-points, 420-point k-mesh for the density of states): 1.7 min on 16 vCPUs (AMD EPYC)."]}}